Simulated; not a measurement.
{"molecule": "ReS", "what": "How rhenium monosulfide ionises, takes up an electron and breaks into ions, in the gas", "formula": "ReS", "about": "Each species is calculated as one molecule in vacuum, in its lowest form found. Molecules are chosen to fill series, and some have never been made.", "series": ["The ions of MS, in the gas", "The ions of ReSₙ, in the gas", "Ions by the loss of S from MS, in the gas", "Ions by the loss of S from ReSₙ, in the gas"], "method": {"program": "PySCF 2.15.1, with density fitting. Our own code converges most of its orbitals, by direct minimisation, moves the atoms, and does some of its sums in a faster order.", "structures": "Relaxed in ωB97X-D3(BJ) and def2-TZVP (def2-SVP on C and H past 12 atoms), with core potentials beyond Kr, and with diffuse s and p functions for an anion. Differences of its forces gave the harmonic vibrations. Hirshfeld's charges and spins rest on spherical, spin-restricted Hartree–Fock atoms in their ground configurations, with fractional fillings.", "search": "A neutral's shapes, conformers and spins were searched with the learned potential OrbMol-v2, and then with DFT. Each ion was relaxed in its likely spins, first in def2-SVP, from the neutral's structure, from forms that the potential proposed and, with up to 8 atoms, from stretched and bent ones. It's the lowest form that any start reached, even if its bonds changed. Other isomers weren't searched for, and may lie lower.", "energies": "Differences of single points on those structures, with all electrons and scalar relativity (X2C), in x2c-TZVPPall with diffuse s, p and d functions (on H, x2c-TZVPall with a diffuse s). Each electronic state is the lowest found in ωB97X-D3(BJ), and the other methods start from it. Open shells are unrestricted, and so is a singlet where that was found to lower it. The main method is ωB97M-V, whose VV10 term is added after convergence, and B2GP-PLYP is a double hybrid. Each species has the spin that is lowest in ωB97M-V, unless all three other functionals put another lower. PBE0, and r²SCAN more so, tend to spread a hole or an extra electron too widely, which makes such ions too stable. An anion counts only if it holds its electron, in ωB97M-V and at its own structure, since the energy of one that doesn't depends on the basis.", "CCSD(T)": "On BHandHLYP's determinant of the same state, in x2c-QZVPPall with diffuse s to f functions (on H, x2c-TZVPPall with diffuse s and p). The empty orbitals are cut to the natural ones with fillings over about 10⁻⁴, and MP2 adds the rest. The valence is correlated, with the outer core of groups 1 to 12 and the filled d shell of groups 13 and 14. It isn't extrapolated to a complete basis.", "shared_terms": "Every method's value includes the same spin–orbit shift, from two-component X2C with Boettger's screening, in a split-valence basis, with 30% exact and 70% non-collinear Slater exchange, whose spin part is scaled where a transition metal's spin would otherwise change. In tests that scaling itself lowered a state by up to 0.14 eV (2% of an ionisation energy), and which states had it isn't recorded. The shift can also miss much of a degenerate level's lowering, which matters most in small radicals of heavy metals. Adiabatic values and thresholds are for 0 K, with the same unscaled zero-point energies. Vertical ones have none. An affinity is positive where the anion lies below the neutral."}, "checks_against_measurements": ["On 24 measured vertical ionisation energies of transition metals' compounds (d⁰ and d¹⁰ halides and oxides, metallocenes and two carbonyls), ωB97M-V is off by a mean of 0.22 eV (2.3%), which passes the limit of 5% that was set beforehand, as do its trends. It had no case like this one, so this counts as unchecked.", "On 23 measured adiabatic ionisation energies of transition metals' compounds (small oxides, carbonyls, Cp compounds and three monofluorides), ωB97M-V is off by a mean of 0.22 eV (2.9%), which passes the limit of 5% that was set beforehand, as do its trends. It had no case like this one, so this counts as unchecked.", "On 36 measured adiabatic electron affinities of transition metals' compounds (mostly oxides and carbonyls, with only two halides), ωB97M-V is off by a mean of 0.20 eV (9.8%), which passes the limit of 12% that was set beforehand, as do its trends. It had no case like this one, so this counts as unchecked.", "On 14 measured vertical detachment energies (two thirds of them of metal halides' closed-shell anions), ωB97M-V is off by a mean of 0.13 eV (2.7%), but that is too few to judge. It gave no value for 1 more. Its mean signed error is -2.0%, and its largest is 0.22 eV. Its differences between related molecules are 17% off, and 5 of the 5 that are clearly not zero have the right sign. The other methods' mean errors are PBE0-D3(BJ) 11.1% on 14, r²SCAN-D4 15.0% on 14, B2GP-PLYP-D3(BJ) 5.4% on 14, CCSD(T) 1.2% on 14.", "On 16 measured thresholds of dissociative ionisation (of halomethanes, three hydrides and three carbonyls), ωB97M-V is off by a mean of 0.25 eV (2.1%), which passes the limit of 3% that was set beforehand, as do its trends. It had no case like this one, so this counts as unchecked.", "Vertical affinities and the other thresholds have no check of their own."], "check_of_the_search": "120 of these molecules, of up to 25 atoms, were drawn at random and calculated again from other starts, with twice the search. Of 63 main-group ones, 59 kept their ionisation energies and adiabatic affinity within 0.05 eV (about 0.5% of an ionisation energy), and in 1 a value changed by over 0.2 eV or only one search found the ion. Of 57 with a transition metal, 54 kept their ionisation energies and adiabatic affinity within 0.05 eV (about 0.5% of an ionisation energy), and in none a value changed by over 0.2 eV or only one search found the ion.", "check_in_a_second_code": "Psi4 1.11 repeated ωB97M-V's single points for 56 small molecules drawn at random, from its own first guess and with no search for the electronic state. Of 99 adiabatic ionisation energies and affinities, 88 agree within 0.02 eV (about 0.2% of an ionisation energy, or 1% of an affinity), and 9 differ by over 0.1 eV. In 8 of those Psi4's total energies are the higher, as they would be if it stopped in a higher state. The median difference is 0.3 meV. ", "doubts": ["Some of these results are doubtful; see the notes after them."], "ionisation": {"vertical_ionisation_energy": {"eV": {"ωB97M-V": 8.03, "PBE0-D3(BJ)": 8.07, "r²SCAN-D4": 8.11, "B2GP-PLYP-D3(BJ)": 8.17, "CCSD(T)": 7.98}, "agreement": "They agree on its sign, and span 0.19 eV (2% of ωB97M-V's).", "of_which_eV": {"spin–orbit": -0.01}}, "adiabatic_ionisation_energy": {"eV": {"ωB97M-V": 7.98, "PBE0-D3(BJ)": 8.02, "r²SCAN-D4": 8.06, "B2GP-PLYP-D3(BJ)": 8.1, "CCSD(T)": 7.94}, "agreement": "They agree on its sign, and span 0.16 eV (2% of ωB97M-V's).", "of_which_eV": {"zero-point": 0.0, "spin–orbit": -0.03}}, "the_ion's_relaxation_from_the_neutral's_structure_in_ωB97M-V_eV": -0.03, "the_orbital_that_is_emptied_in_ωB97M-V": {"percent_on": {"S 3p": 71, "Re 5d": 22, "beyond the free atoms' filled and partly filled shells": 6}, "rms_radius_Å": 1.8, "without_that_electron_it_is_a": "quintet"}}, "attachment": {"vertical_electron_affinity": {"eV": {"ωB97M-V": 2.28, "PBE0-D3(BJ)": 1.9, "r²SCAN-D4": 1.79, "B2GP-PLYP-D3(BJ)": 2.07, "CCSD(T)": 2.14}, "agreement": "They agree on its sign, and span 0.49 eV (21% of ωB97M-V's).", "of_which_eV": {"spin–orbit": 0.27}}, "adiabatic_electron_affinity": {"eV": {"ωB97M-V": 2.29, "PBE0-D3(BJ)": 1.9, "r²SCAN-D4": 1.79, "B2GP-PLYP-D3(BJ)": 2.07, "CCSD(T)": 2.15}, "agreement": "They agree on its sign, and span 0.50 eV (22% of ωB97M-V's).", "of_which_eV": {"zero-point": 0.0, "spin–orbit": 0.27}}, "anion's_vertical_detachment_energy": {"eV": {"ωB97M-V": 2.31, "PBE0-D3(BJ)": 1.92, "r²SCAN-D4": 1.81, "B2GP-PLYP-D3(BJ)": 2.08, "CCSD(T)": 2.16}, "agreement": "They agree on its sign, and span 0.50 eV (22% of ωB97M-V's).", "of_which_eV": {"spin–orbit": 0.27}}, "the_ion's_relaxation_from_the_neutral's_structure_in_ωB97M-V_eV": -0.01, "the_extra_electron's_orbital_in_the_relaxed_anion_in_ωB97M-V": {"percent_on": {"Re 6s": 73, "Re 5d": 20, "beyond the free atoms' filled and partly filled shells": 6}, "rms_radius_Å": 2.0, "without_that_electron_it_is_a": "sextet"}}, "breaking": {"a_threshold_is": "The least energy that an electron has to bring, for two parts at rest in their lowest forms. An ion can appear later than that, since no barrier or rate of breaking is calculated, and attachment happens only at the molecule's resonances, which aren't calculated either. A negative threshold means that the step gives out energy. To break a bond into neutrals or an ion pair, an electron usually has to excite the molecule first, which can take several eV more than the energy given. Only the breaks that are listed were calculated, and another, such as one within a ligand or the loss of H2 or HX, may need less.", "breaks": [{"parts": [{"species": "Re", "name": "rhenium atom", "spins": {"Re": "sextet", "Re⁺": "septet"}, "in_ωB97M-V_eV": {"adiabatic ionisation energy": 7.96}, "notes": ["No form of Re⁻ was found that holds its electron and lies less than 1 eV above Re, in ωB97X-D3(BJ) and without zero-point energy."]}, {"species": "S", "name": "sulfur atom", "spins": {"S": "triplet", "S⁺": "quartet", "S⁻": "doublet"}, "in_ωB97M-V_eV": {"adiabatic ionisation energy": 10.38, "adiabatic electron affinity": 2.13}}], "thresholds": [{"bond dissociation energy at 0 K": "ReS → Re + S", "eV": {"ωB97M-V": 3.47, "PBE0-D3(BJ)": 4.11, "r²SCAN-D4": 4.53, "B2GP-PLYP-D3(BJ)": 3.77, "CCSD(T)": 3.58}, "agreement": "They agree on its sign, and span 1.06 eV (31% of ωB97M-V's).", "of_which_eV": {"zero-point": -0.03, "spin–orbit": 0.06}}, {"dissociative ionisation": "e⁻ + ReS → Re⁺ + S + 2 e⁻", "eV": {"ωB97M-V": 11.43, "PBE0-D3(BJ)": 11.62, "r²SCAN-D4": 11.88, "B2GP-PLYP-D3(BJ)": 11.61, "CCSD(T)": 11.29}, "agreement": "They agree on its sign, and span 0.59 eV (5% of ωB97M-V's).", "of_which_eV": {"zero-point": -0.03, "spin–orbit": 0.09}, "dissociation_energy_of_ReS⁺_into_these_in_ωB97M-V_eV": 3.45}, {"dissociative ionisation": "e⁻ + ReS → Re + S⁺ + 2 e⁻", "eV": {"ωB97M-V": 13.85, "PBE0-D3(BJ)": 14.51, "r²SCAN-D4": 14.9, "B2GP-PLYP-D3(BJ)": 14.03, "CCSD(T)": 13.83}, "agreement": "They agree on its sign, and span 1.07 eV (8% of ωB97M-V's).", "of_which_eV": {"zero-point": -0.03, "spin–orbit": 0.07}, "dissociation_energy_of_ReS⁺_into_these_in_ωB97M-V_eV": 5.87}, {"dissociative attachment": "e⁻ + ReS → Re + S⁻", "eV": {"ωB97M-V": 1.34, "PBE0-D3(BJ)": 2.04, "r²SCAN-D4": 2.4, "B2GP-PLYP-D3(BJ)": 1.77, "CCSD(T)": 1.56}, "agreement": "They agree on its sign, and span 1.06 eV (79% of ωB97M-V's).", "of_which_eV": {"zero-point": -0.03, "spin–orbit": 0.05}, "dissociation_energy_of_ReS⁻_into_these_in_ωB97M-V_eV": 3.63}, {"ion pair": "e⁻ + ReS → Re⁺ + S⁻ + e⁻", "eV": {"ωB97M-V": 9.3, "PBE0-D3(BJ)": 9.55, "r²SCAN-D4": 9.75, "B2GP-PLYP-D3(BJ)": 9.6, "CCSD(T)": 9.27}, "agreement": "They agree on its sign, and span 0.48 eV (5% of ωB97M-V's).", "of_which_eV": {"zero-point": -0.03, "spin–orbit": 0.08}}]}], "notes": ["In ωB97M-V the lowest dissociative ionisation here is e⁻ + ReS → Re⁺ + S + 2 e⁻, at 11.43 eV. It's the lowest in the other methods too."]}, "structures": [{"species": "ReS", "spin": "sextet", "⟨S²⟩_in_ωB97M-V": 8.77, "spins_relaxed": ["doublet", "quartet", "sextet"], "electronic_energies_of_other_low_spins_over_this_one_eV": {"quartet": {"ωB97M-V": 0.11, "PBE0-D3(BJ)": 0.46, "r²SCAN-D4": 0.53, "B2GP-PLYP-D3(BJ)": 0.27}}, "starts_relaxed": {"by the learned potential": 30, "by DFT": 9}, "in_ωB97X-D3(BJ)": {"parts": [{"part": "Re", "count": 1, "Hirshfeld_charge_e": 0.31, "Hirshfeld_spin": 4.53}, {"part": "S", "count": 1, "distances_Å": {"Re–S": 2.113}, "Hirshfeld_charge_e": -0.31, "Hirshfeld_spin": 0.47}], "zero_point_energy_eV": 0.034, "harmonic_wavenumbers_cm⁻¹": "542", "atoms_Å": "Re 0.000 0.000 0.000; S -2.103 -0.130 -0.168"}}, {"species": "ReS⁺", "spin": "quintet", "⟨S²⟩_in_ωB97M-V": 6.21, "spins_relaxed": ["singlet", "triplet", "quintet", "septet"], "electronic_energies_of_other_low_spins_over_this_one_eV": {"triplet": {"ωB97M-V": 0.22, "PBE0-D3(BJ)": 0.62, "r²SCAN-D4": 0.8, "B2GP-PLYP-D3(BJ)": 0.25, "note": "This is a mixture of spins (⟨S²⟩ is 2.16 in ωB97M-V), so the pure triplet's gap may differ much."}}, "starts_relaxed": {"by DFT": 13}, "in_ωB97X-D3(BJ)": {"parts": [{"part": "Re", "count": 1, "Hirshfeld_charge_e": 0.85, "Hirshfeld_spin": 4.05}, {"part": "S", "count": 1, "distances_Å": {"Re–S": 2.067}, "Hirshfeld_charge_e": 0.15, "Hirshfeld_spin": -0.05}], "zero_point_energy_eV": 0.032, "harmonic_wavenumbers_cm⁻¹": "511", "atoms_Å": "Re 0.000 0.000 0.000; S -2.056 -0.132 -0.166"}}, {"species": "ReS⁻", "spin": "quintet", "⟨S²⟩_in_ωB97M-V": 6.08, "spins_relaxed": ["singlet", "triplet", "quintet", "septet"], "starts_relaxed": {"by DFT": 10}, "in_ωB97X-D3(BJ)": {"parts": [{"part": "Re", "count": 1, "Hirshfeld_charge_e": -0.43, "Hirshfeld_spin": 3.72}, {"part": "S", "count": 1, "distances_Å": {"Re–S": 2.144}, "Hirshfeld_charge_e": -0.57, "Hirshfeld_spin": 0.28}], "zero_point_energy_eV": 0.03, "harmonic_wavenumbers_cm⁻¹": "490", "atoms_Å": "Re 0.000 0.000 0.000; S -2.132 -0.137 -0.172"}}], "notes_on_the_results": {"doubts": ["The spin–orbit shift, which is only rough for a transition metal's ions, is 0.27 eV for the anion's vertical detachment energy (and over 0.1 eV for the adiabatic electron affinity and the vertical electron affinity).", "The quartet of ReS lies too close to its sextet to be sure of its spin.", "In the reference determinant of B2GP-PLYP-D3(BJ), ReS⁺ is a mixture of spins (⟨S²⟩ is 6.52, against 6.00 for a pure quintet), which makes B2GP-PLYP-D3(BJ) less sure.", "In the reference determinant of B2GP-PLYP-D3(BJ), ReS⁺ at the neutral's structure is a mixture of spins (⟨S²⟩ is 6.61, against 6.00 for a pure quintet), which makes B2GP-PLYP-D3(BJ) less sure."]}, "run_times": ["search over shapes, conformers and spins, with the learned potential OrbMol-v2 (2 atoms): 12 s on 4 vCPUs (AMD EPYC).", "ωB97X-D3(BJ) relaxations of a neutral species, with its vibrations, and its single points in four functionals and with spin–orbit coupling, and its ions at that structure, its Hartree–Fock orbitals and its dipole in small fields, in PySCF, 3 runs (1 to 2 atoms): 23 to 383 s each on 4 vCPUs (AMD EPYC).", "CCSD(T) in a quadruple-zeta basis, in PySCF, 3 runs (2 atoms): 77 to 194 s each on 8 vCPUs (AMD EPYC).", "ωB97X-D3(BJ) relaxations of a cation, with its vibrations, and its single points in four functionals and with spin–orbit coupling, in PySCF, 3 runs (1 to 2 atoms): 10 to 292 s each on 4 vCPUs (AMD EPYC).", "ωB97X-D3(BJ) relaxations of an anion, with its vibrations, and its single points in four functionals and with spin–orbit coupling, in PySCF, 2 runs (1 to 2 atoms): 16 to 404 s each on 4 vCPUs (AMD EPYC).", "CCSD(T) in a quadruple-zeta basis, in PySCF, 5 runs (1 atoms): 6 to 49 s each on 4 vCPUs (AMD EPYC).", "ωB97X-D3(BJ) relaxations of an anion, in PySCF (1 atoms): 19 s on 4 vCPUs (AMD EPYC)."]}